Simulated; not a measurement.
{"formula": "Pd3Pb", "space_group": "Pm-3m", "property": "relaxed structure and ground state", "method": {"name": "optB88-vdW", "program": "VASP 6.6.1", "in_general": "The crystal is relaxed with density functional theory in VASP, a plane-wave PAW code, using optB88-vdW, a nonlocal van der Waals functional, with spin. DFT starts from a learned potential's guess (PET-MAD or PET-OMat) where that lies near the starting structure, and from the starting structure too where the guess goes far. A few collinear magnetic orders are tried wherever a moment survives, and the relaxation keeps the starting symmetry unless such an order lowers it. All this is at 0 K, for perfectly ordered crystals, without zero-point energy, spin–orbit coupling or a Hubbard U. VASP gives the energies, forces and stresses, and our own optimiser moves the atoms and the cell, with the stress corrected for the finite cutoff."}, "values": {"volume_Å3_per_atom": 17.36, "density_g_per_cm3": 12.59, "formation_energy_eV_per_atom": -0.275, "band_gap_eV": 0.0, "magnetic_order": "none"}, "structure": {"cell": {"a": 4.11}, "sites": [["Pd", "3c", 0, 0.5, 0.5], ["Pb", "1a", 0, 0, 0]], "relaxed_in": "optB88-vdW", "starting_structure": "a measured one from the Crystallography Open Database", "before_relaxation": {"space_group": "Pm-3m", "cell": {"a": 4.014}, "sites": [["Pd", "3c", 0, 0.5, 0.5], ["Pb", "1a", 0, 0, 0]]}}, "measured": ["Measured at an unlisted temperature: a = 4.014 Å (Zeitschrift für Metallkunde 37, 137, 1946; COD 1538795). Cells that old were often given in kX units, and so may be 0.2% too short. The relaxed volume is 7.3% larger."], "notes_on_the_results": {"notes": ["Relaxed Pd₃Pb: space group Pm-3m, 4 atoms in the primitive cell, 17.36 Å³ per atom, 12.59 g/cm³", "Neighbours: Pd has 8 Pd at 2.91 Å and 4 Pb at 2.91 Å [cuboctahedron]. Pb has 12 Pd at 2.91 Å [cuboctahedron].", "Formation energy: −0.275 eV per atom, from fcc Pd (space group Fm-3m, ferromagnetic in optB88-vdW, unlike the real metal) and fcc Pb (space group Fm-3m).", "Magnetism: no moments. No lower state came from starting with parallel spins.", "Band gap (optB88-vdW): none, as the valence and conduction bands overlap, by at least 0.56 eV. The density of states at the Fermi level, averaged over about 0.1 eV, is 0.19 per eV per atom."]}, "run_times": {"this_calculation": ["VASP, optB88-vdW single point, 3 runs (4 atoms, light settings): from 13 s (500 k-points) to 32 s (500 k-points, spin-polarised) on 16 vCPUs, summing to 67 s.", "The learned potential PET-OMat, finite-difference Hessian to precondition DFT's relaxation, 2 runs (4 atoms): 7 to 9 s each on 4 vCPUs (AMD EPYC).", "VASP, optB88-vdW relaxation, 2 runs (4 atoms, 3 steps): 53 s (7×7×7 k-mesh) and 1.7 min (1,458 k-points) on 16 vCPUs (AMD EPYC).", "VASP, optB88-vdW single point with band energies (4 atoms, 686 k-points, bands at 295 k-points): 80 s on 16 vCPUs (AMD EPYC).", "Together these used 81 vCPU-minutes."]}}